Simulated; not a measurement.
{"material": "amorphous Hf₆₇Zr₃₃ oxynitride with 14% N", "nominal_atomic_percent": {"Hf": 23.35, "N": 9.12, "O": 56.03, "Zr": 11.5}, "how_its_cells_were_made": "The learned potential PET-MAD-S 1.6 cooled 6 melts of about 100 atoms (starting temperature 4400 to 4500 K) at 97 to 880 K/ps, with its pressure corrected to DFT's, to 45% of their starting temperature, and then to 300 K in a few ps. VASP, in r²SCAN+rVV10 without spin, then relaxed each glass's atoms and volume at 0 K. Springs kept the hot anions from pairing. So fast a quench leaves more disorder than a real glass has, and the composition may really crystallise or unmix.", "cell": "Number 4 of 6. One cell's values scatter about the glass's.", "atoms_in_the_cell": {"Hf": 22, "N": 8, "O": 54, "Zr": 11}, "structure": {"method": "A learned potential's quench, last relaxed in r²SCAN+rVV10 by our DFT code.", "cubic_cell_side_angstrom": 10.617, "positions_angstrom": {"Hf": [[7.91, 3.13, 7.08], [8.34, 2.69, 1.34], [0.71, 5.05, 1.29], [2.53, 1.11, 4.42], [3.15, 4.36, 4.27], [3.8, 6.65, 6.76], [7.76, 9.96, 6.6], [9.51, 0.84, 4.29], [7.85, 4.67, 4.24], [9.16, 8.97, 9.59], [0.5, 9.6, 6.84], [0.18, 1.78, 9.13], [3.85, 10.12, 7.02], [2.8, 7.22, 2.71], [7.3, 10.3, 1.44], [6.17, 0.94, 9.11], [4.55, 3.06, 6.92], [1.17, 1.81, 1.63], [3.29, 2.58, 9.93], [5.9, 8.3, 9.48], [0.92, 4.89, 7.96], [6.11, 1.81, 3.89]], "N": [[2.34, 6.36, 8.2], [5.72, 9.78, 8.0], [8.83, 2.89, 5.04], [9.56, 10.04, 5.62], [7.02, 3.36, 2.81], [0.21, 0.26, 2.71], [5.83, 6.14, 0.48], [7.91, 7.29, 9.66]], "O": [[0.29, 4.91, 9.93], [6.88, 5.96, 2.99], [2.06, 6.49, 0.9], [5.99, 8.86, 0.85], [6.98, 0.15, 4.93], [8.88, 8.55, 7.64], [7.5, 4.92, 8.38], [2.28, 8.95, 1.38], [6.2, 2.88, 8.38], [4.24, 8.56, 3.01], [4.02, 4.12, 8.6], [2.35, 9.25, 8.12], [4.42, 0.34, 5.04], [4.35, 8.42, 5.97], [6.99, 8.14, 5.85], [1.69, 3.02, 8.52], [4.55, 3.12, 3.43], [5.54, 6.7, 8.08], [10.0, 1.88, 0.3], [7.13, 1.46, 0.35], [8.13, 1.05, 2.74], [7.34, 5.17, 6.03], [1.13, 4.69, 5.86], [1.87, 2.85, 3.4], [4.07, 1.37, 8.0], [4.85, 3.54, 0.32], [2.91, 0.77, 2.37], [10.35, 10.56, 8.52], [7.18, 8.68, 3.0], [1.43, 5.29, 3.24], [4.03, 5.6, 2.87], [5.6, 0.21, 2.59], [7.7, 4.11, 0.12], [0.85, 7.88, 3.31], [9.72, 5.9, 7.8], [2.73, 6.63, 4.87], [6.16, 2.71, 5.75], [3.99, 8.54, 10.13], [4.31, 4.91, 5.94], [2.04, 10.34, 5.82], [2.04, 3.53, 0.75], [4.54, 0.83, 10.48], [9.67, 3.13, 8.11], [9.42, 6.07, 1.18], [10.22, 3.39, 2.3], [1.8, 1.15, 10.39], [0.56, 7.72, 6.44], [0.35, 8.44, 10.28], [9.64, 5.51, 4.31], [7.76, 1.12, 7.61], [7.46, 10.0, 9.84], [0.55, 1.69, 5.09], [3.1, 2.65, 5.61], [8.91, 9.02, 1.14]], "Zr": [[5.72, 9.14, 4.35], [2.22, 7.82, 9.69], [0.64, 6.62, 4.89], [5.51, 4.58, 1.96], [5.76, 4.82, 9.51], [7.75, 6.74, 7.28], [8.95, 5.45, 9.79], [0.3, 9.09, 1.82], [4.05, 10.04, 1.3], [0.13, 3.58, 4.43], [7.39, 7.18, 1.5]]}}, "density": {"method": "The volume that VASP's r²SCAN+rVV10 gave after the learned potential's quench.", "known_error": "It was 4% from the measured density (root mean square) in 45 oxide glasses and dense films.", "g_per_cm3": 8.19}, "thermal_conductivity": {"method": "Calculated by the harmonic theory of Allen and Feldman, in r²SCAN+rVV10 without spin, by our plane-wave PAW DFT code. That relaxed the cell's atoms again at its volume, to 0.003 eV/Å, and found its force constants by perturbation theory, at 500 eV and Γ. They were interpolated to 4×4×4 wavevectors, with the long-ranged forces of the Born charges. A mode's diffusivity sums its couplings to the others by the heat flux, and we gave that sum's delta function a Gaussian's standard deviation of 1.2 meV, which is four spacings of the lower half of the modes. The modes have Bose–Einstein statistics, and the structure is frozen at every temperature. Anharmonicity, the long free paths of sound waves, any electrons' heat and a film's interfaces are left out.", "known_error": "It usually reads low, and it failed its check on films. For about 55 bulk oxide glasses at room temperature, it gave a median 0.8 of the measured value, and 0.65 to 1.1 for eight in ten. About a quarter of those were measured as diffusivities, which we multiplied by our own heat capacities. For 19 oxide and nitride films the median was 0.8 too, but that range was 0.5 to 1.6, and it predicted the changes between one laboratory's films no better than assuming none. In–Zn and In–Ga–Zn oxides read 0.45 to 0.75, and no oxide of Hf or Zr could be checked. Other temperatures are nearly unchecked, and the cold values can be much lower still, as Si₃N₄'s was at 100 K.", "at_300_k_w_per_m_k": 0.869, "along_x_y_and_z_at_300_k_w_per_m_k": [0.873, 0.837, 0.897], "by_temperature_w_per_m_k": {"100 K": 0.423, "150 K": 0.589, "200 K": 0.714, "250 K": 0.804, "300 K": 0.869, "400 K": 0.95, "500 K": 0.995, "600 K": 1.02}}, "dielectric_response": {"method": "Perturbation theory in r²SCAN+rVV10 by our DFT code, on a shifted 2×2×2 mesh, with the ions' part from the harmonic modes at Γ. One soft mode can dominate that part in a cell.", "known_error": "These weren't themselves checked against measurements. In 356 oxide cells both constants were a median 2% above those of a method in VASP, whose static constant erred by about 25% against measured oxides. That one was 1.6 to 1.8 times too high for five of nine films with much La or Zr, and only 0.4 to 0.6 of the four highest measured constants, those of Nb₂O₅, SrTa₂O₆, LaLuO₃ and a bismuth borate.", "electronic_dielectric_constant": 4.91, "static_dielectric_constant": 21.3, "mean_born_charges_e": {"Hf": 5.03, "N": -3.19, "O": -2.6, "Zr": 5.03}}, "notes_on_the_results": {"remarks": ["3 of the 6 melts showed Bragg peaks at first, and ended amorphous only when cooled again, faster."]}, "run_times": ["r²SCAN+rVV10 relaxation, perturbation theory with a field and Allen–Feldman sums in our DFT code (95 atoms): 663 s on 16 vCPUs (AMD EPYC)."]}